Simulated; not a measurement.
{"material": "amorphous SiO₂/largely crystalline HfO₂ with an oxide layer of 75% Ti and 25% Dy", "family": "dipole layers between amorphous silica and largely crystalline hafnia", "design": {"dopant": "Dy", "codopant": "Ti", "share": 75}, "added_cations_1e14_per_cm2": {"Dy": 1.81, "Ti": 5.44}, "method": "Learned potentials made this structure. NEP89 quenched the two films, and PET-MAD relaxed them, and then, with every mass set to 25 u, melted the middle of the stack at 5000 K, held it at 3200 K for 4.5 ps, cooled it to 1400 K in 9 ps and then to 100 K, and relaxed it. r²SCAN in our DFT code at 500 eV (PAW, Γ point, dipole correction) then relaxed it for up to 12 steps, towards 0.12 eV/Å. Atoms tagged 0 stayed where the potentials put them, and those tagged 2 moved as one body. The undoped stacks' and crystalline oxides' values were calculated beforehand in our DFT code, with the same PAW files. A threshold shift is the vacuum step of a blank, which is the same stack with a layer of HfO₂, less this stack's. The learned potential is poor for open 4f shells, so it melted Y in place of Dy, and only the DFT relaxation tells the two apart. There Dy is trivalent, with its 4f electrons held in the core, so their levels are left out of the gap.", "check_against_measurements": "This method missed its check: for six elements, differences between mean shifts were 0.32 V off, where 0.25 was allowed and predicting no change gives 0.44. That supports a large change's direction, and not its size. The other quantities are unchecked. Measured with Dy alone, in other stacks: about −0.25 V from a 1 nm cap, of which an unknown share reached the interface (Van Elshocht et al., Journal of Vacuum Science and Technology B 27, 209, 2009). Measured with Ti alone, in other stacks: about +0.25 V for 1 nm of its oxide (Maeng et al., Applied Physics Letters 96, 082905, 2010).", "limits": "There is no silicon channel, gate metal or fixed charge, and the layer was put at the interface by hand. The potentials have no explicit long-range electrostatics. PET-MAD's energies favour large dipoles more than r²SCAN's do, so it probably exaggerates differences between layers. The slab's free faces can set its gap. The melt's height is fixed by an assumed volume for each oxide, which the added thickness mostly repeats.", "note": "This is one small glass. Its step scatters from glass to glass by 0.6 to 1.2 V, depending on the layer, so only the mean of many is a prediction. A state's shares are as our DFT code divides it among the atoms, and another division would give other shares.", "caution": "Some of these results are doubtful; see the notes after them.", "zero_of_the_shifts": "The blank only adds HfO₂ to HfO₂, which should shift nothing, yet its vacuum step lies 0.26 ± 0.05 V from that of the stack with no layer, for an unknown cause. So the zero of these shifts is unsure by about that much, and those from the blank were mostly more negative than the measured ones. This layer's mean shift is negative from the blank and positive from the stack with no layer, so the calculation doesn't show which way it moves a threshold.", "threshold_shift_of_all_cells_V": {"mean": -0.011, "standard_error": 0.064, "cells": 127, "mean_from_the_stack_with_no_layer": 0.257}, "r2SCAN": {"vacuum_step_hafnia_less_silica_eV": -1.09, "slab_gap_eV": 3.015, "highest_filled_state_shares": {"Si": 0.0, "O": 0.94, "Hf": 0.05, "Ti": 0.0, "Dy": 0.0}, "lowest_empty_state_shares": {"Si": 0.01, "O": 0.21, "Hf": 0.01, "Ti": 0.76, "Dy": 0.01}, "threshold_shift_V": -0.306, "largest_force_left_eV_per_angstrom": 1.292, "dopants": {"Dy": {"effective_coordination_number": 5.05, "oxygen_bond_angstrom": 2.233, "share_of_its_oxygens_on_Si": 0.5, "share_of_its_oxygens_on_Hf": 0.1}, "Ti": {"effective_coordination_number": 4.39, "oxygen_bond_angstrom": 1.874, "share_of_its_oxygens_on_Si": 0.39, "share_of_its_oxygens_on_Hf": 0.43}}, "Si_O_Si_bridges": 42, "oxygens_on_one_Si": 12, "O_O_bonds": 0}, "structure_from_the_learned_potentials": {"cell_angstrom": [10.5, 10.5, 29.0], "elements": "Si O O Si O O O O O O O O O O Si O O O O Si O Si O Si O O O Si O O Si O Si Si O O O O O Si O O Si Si Si Si Si O O O O O O Si Si O O O Si Si Si Si O O O O O O Si Si O O O O Hf O O Hf Hf O O Hf O O O O O Hf Hf O O Hf Hf O O Hf O O O O O Hf O O O Hf Hf Hf O O Hf O O O Hf O O O O O O O O Hf O Hf Hf Hf Hf O O O O O O O O Hf Hf Hf Hf O O O O O Ti O Ti O O O Ti O Ti O Dy Ti O Ti O O O O Dy O O", "tags": "10011111001101001000000010101101100110010001010000011001001111001111100122122122222111111222112121112121222112121222112211221121211122121222111111111111111111111111111", "positions_angstrom": [[5.859, 5.66, 9.841], [6.033, 1.217, 6.334], [3.886, 8.082, 8.65], [0.508, 1.982, 12.744], [0.103, 2.624, 11.291], [1.492, 5.226, 15.31], [9.085, 3.214, 9.193], [6.993, 6.843, 9.679], [4.447, 2.524, 8.061], [1.002, 2.716, 5.298], [7.027, 7.916, 11.95], [4.035, 3.724, 11.758], [8.086, 0.843, 8.02], [1.299, 7.762, 9.679], [3.244, 1.565, 8.591], [6.092, 9.52, 7.866], [8.388, 4.395, 12.349], [9.304, 9.105, 8.069], [6.905, 5.936, 6.063], [1.547, 9.244, 5.901], [5.449, 5.414, 8.313], [9.769, 4.477, 8.53], [0.288, 3.91, 7.43], [2.596, 6.413, 6.024], [9.45, 6.546, 16.724], [10.462, 9.365, 5.622], [7.935, 9.425, 10.104], [6.982, 0.121, 7.037], [2.261, 7.834, 14.172], [2.114, 2.154, 12.731], [2.14, 1.703, 5.912], [6.54, 4.286, 10.413], [3.841, 8.103, 14.549], [4.805, 9.402, 8.837], [7.857, 9.764, 5.968], [4.648, 6.029, 10.873], [9.376, 7.338, 10.865], [8.753, 5.523, 7.84], [1.642, 5.239, 5.426], [3.395, 2.24, 11.729], [5.622, 3.816, 6.162], [9.032, 7.354, 6.005], [8.516, 5.862, 6.276], [7.881, 7.868, 10.539], [4.952, 2.414, 6.51], [9.412, 2.154, 10.354], [9.152, 8.893, 6.434], [4.192, 6.049, 6.005], [2.104, 0.169, 5.36], [2.278, 7.878, 5.319], [9.487, 4.816, 5.415], [2.968, 1.879, 10.164], [9.852, 0.684, 9.824], [5.515, 5.344, 6.677], [2.284, 7.912, 8.402], [5.221, 9.328, 10.506], [2.138, 6.531, 7.579], [2.01, 1.713, 7.548], [8.806, 10.276, 9.035], [0.354, 6.688, 10.47], [7.252, 3.494, 11.609], [4.434, 5.2, 12.329], [3.814, 0.082, 8.428], [1.738, 9.137, 7.505], [0.081, 5.35, 9.626], [7.967, 2.096, 11.11], [3.223, 5.477, 13.439], [4.504, 1.243, 12.347], [5.723, 9.007, 12.069], [0.465, 4.179, 5.84], [3.65, 2.209, 5.563], [4.658, 8.305, 13.097], [7.324, 10.119, 23.636], [2.076, 3.108, 23.653], [7.341, 8.193, 19.571], [2.076, 10.112, 23.641], [4.519, 6.604, 23.702], [2.587, 8.551, 19.585], [5.948, 3.108, 22.162], [9.763, 3.111, 23.699], [7.323, 3.115, 23.63], [0.703, 10.113, 22.17], [9.765, 6.615, 23.693], [8.607, 6.398, 19.646], [8.507, 3.43, 19.182], [0.936, 10.14, 19.963], [3.424, 3.262, 19.296], [4.679, 3.102, 17.678], [7.18, 4.856, 19.571], [2.076, 6.615, 23.652], [4.52, 3.102, 23.697], [0.705, 3.114, 22.179], [2.242, 4.953, 19.498], [7.849, 1.501, 14.465], [10.089, 4.862, 21.884], [4.928, 10.405, 16.861], [2.112, 8.36, 21.69], [3.495, 10.243, 19.985], [5.217, 1.151, 15.225], [1.058, 1.352, 17.933], [7.36, 8.362, 21.685], [10.249, 6.849, 18.569], [10.087, 8.364, 21.878], [3.308, 5.281, 17.477], [2.115, 4.865, 21.697], [8.618, 8.363, 23.267], [3.368, 1.355, 23.275], [7.293, 1.49, 19.445], [3.476, 6.635, 19.571], [7.362, 4.87, 21.681], [2.449, 1.342, 19.507], [4.519, 10.105, 23.7], [6.03, 6.658, 20.012], [9.765, 10.113, 23.693], [8.615, 1.363, 23.264], [7.359, 1.363, 21.678], [1.142, 8.378, 18.085], [6.774, 7.471, 17.71], [10.088, 1.366, 21.88], [4.832, 1.356, 21.878], [3.989, 9.402, 15.441], [6.149, 3.115, 20.105], [4.837, 4.859, 21.887], [3.368, 8.354, 23.275], [5.873, 4.808, 18.024], [4.807, 6.722, 17.985], [8.615, 4.862, 23.267], [10.454, 10.136, 18.034], [5.95, 10.108, 22.167], [0.978, 3.08, 20.018], [4.189, 3.618, 15.764], [9.947, 3.49, 16.476], [2.112, 1.367, 21.69], [4.836, 8.356, 21.884], [1.018, 6.654, 20.124], [7.325, 6.614, 23.646], [9.103, 1.047, 18.663], [0.706, 6.613, 22.175], [5.954, 6.609, 22.172], [3.371, 4.856, 23.28], [10.244, 2.924, 18.332], [3.669, 1.246, 17.743], [6.615, 10.083, 19.898], [4.201, 8.641, 18.048], [6.157, 1.719, 17.837], [10.244, 2.972, 13.82], [8.437, 3.187, 13.997], [5.798, 5.484, 13.114], [10.052, 5.149, 15.717], [0.615, 4.965, 18.258], [7.914, 8.12, 14.781], [6.554, 10.162, 12.896], [3.346, 5.146, 15.56], [10.43, 0.506, 12.996], [1.398, 6.332, 13.614], [9.015, 8.667, 18.529], [7.748, 6.272, 13.545], [8.036, 8.481, 16.554], [9.574, 9.713, 16.21], [5.874, 1.282, 13.633], [8.225, 4.66, 15.022], [4.341, 6.83, 15.575], [6.534, 2.967, 12.982], [6.87, 9.803, 16.697], [8.844, 10.15, 14.127], [10.096, 6.232, 14.045], [1.136, 6.344, 11.817]]}, "structure_after_r2SCAN": {"cell_angstrom": [10.5, 10.5, 29.0], "elements": "Si O O Si O O O O O O O O O O Si O O O O Si O Si O Si O O O Si O O Si O Si Si O O O O O Si O O Si Si Si Si Si O O O O O O Si Si O O O Si Si Si Si O O O O O O Si Si O O O O Hf O O Hf Hf O O Hf O O O O O Hf Hf O O Hf Hf O O Hf O O O O O Hf O O O Hf Hf Hf O O Hf O O O Hf O O O O O O O O Hf O Hf Hf Hf Hf O O O O O O O O Hf Hf Hf Hf O O O O O Ti O Ti O O O Ti O Ti O Dy Ti O Ti O O O O Dy O O", "tags": "10011111001101001000000010101101100110010001010000011001001111001111100122122122222111111222112121112121222112121222112211221121211122121222111111111111111111111111111", "positions_angstrom": [[5.941, 5.779, 9.792], [6.033, 1.217, 6.334], [3.886, 8.082, 8.65], [0.618, 2.1, 12.58], [0.194, 2.804, 11.158], [1.512, 5.633, 15.172], [9.041, 3.212, 9.135], [6.963, 7.045, 9.539], [4.447, 2.524, 8.061], [1.002, 2.716, 5.298], [7.021, 8.044, 11.88], [3.961, 3.882, 11.67], [8.086, 0.843, 8.02], [1.271, 7.784, 9.654], [3.244, 1.565, 8.591], [6.092, 9.52, 7.866], [8.414, 4.504, 12.59], [9.304, 9.105, 8.069], [6.905, 5.936, 6.063], [1.547, 9.244, 5.901], [5.449, 5.414, 8.313], [9.769, 4.477, 8.53], [0.288, 3.91, 7.43], [2.596, 6.413, 6.024], [9.382, 7.263, 16.502], [10.462, 9.365, 5.622], [8.002, 9.536, 10.121], [6.982, 0.121, 7.037], [2.276, 8.185, 13.957], [2.208, 2.194, 12.66], [2.14, 1.703, 5.912], [6.8, 4.553, 10.433], [3.82, 8.536, 14.405], [4.805, 9.402, 8.837], [7.857, 9.764, 5.968], [4.724, 6.133, 10.81], [9.34, 7.362, 10.791], [8.753, 5.523, 7.84], [1.642, 5.239, 5.426], [3.423, 2.35, 11.616], [5.622, 3.816, 6.162], [9.032, 7.354, 6.005], [8.516, 5.862, 6.276], [7.877, 7.97, 10.478], [4.952, 2.414, 6.51], [9.461, 2.234, 10.337], [9.152, 8.893, 6.434], [4.192, 6.049, 6.005], [2.104, 0.169, 5.36], [2.278, 7.878, 5.319], [9.487, 4.816, 5.415], [2.907, 1.972, 10.105], [9.894, 0.765, 9.791], [5.515, 5.344, 6.677], [2.284, 7.912, 8.402], [5.258, 9.431, 10.444], [2.138, 6.531, 7.579], [2.01, 1.713, 7.548], [8.867, 10.326, 9.013], [0.313, 6.712, 10.417], [7.353, 3.657, 11.674], [4.448, 5.334, 12.25], [3.814, 0.082, 8.428], [1.738, 9.137, 7.505], [0.074, 5.348, 9.62], [8.074, 2.252, 11.188], [3.221, 5.762, 13.296], [4.51, 1.28, 12.108], [5.8, 9.217, 11.984], [0.465, 4.179, 5.84], [3.65, 2.209, 5.563], [4.716, 8.616, 13.024], [7.301, 10.742, 23.3], [2.054, 3.731, 23.317], [7.237, 8.843, 19.23], [2.054, 10.735, 23.305], [4.497, 7.228, 23.366], [2.576, 9.118, 19.269], [5.926, 3.731, 21.825], [9.741, 3.735, 23.363], [7.301, 3.738, 23.293], [0.681, 10.736, 21.833], [9.743, 7.238, 23.357], [8.55, 7.034, 19.382], [8.476, 4.024, 18.867], [0.904, 10.739, 19.642], [3.376, 3.829, 19.087], [4.702, 3.656, 17.515], [7.176, 5.481, 19.252], [2.053, 7.238, 23.315], [4.497, 3.726, 23.361], [0.683, 3.737, 21.842], [2.168, 5.525, 19.124], [7.994, 1.945, 14.209], [10.066, 5.486, 21.548], [4.91, 10.937, 16.615], [2.09, 8.983, 21.353], [3.471, 10.812, 19.682], [5.236, 1.568, 14.968], [1.054, 1.91, 17.629], [7.338, 8.985, 21.348], [10.171, 7.496, 18.332], [10.064, 8.987, 21.542], [3.27, 5.73, 17.244], [2.093, 5.488, 21.36], [8.596, 8.986, 22.93], [3.345, 1.978, 22.938], [7.289, 2.105, 19.142], [3.419, 7.192, 19.242], [7.339, 5.493, 21.344], [2.436, 1.904, 19.211], [4.496, 10.728, 23.364], [5.976, 7.259, 19.696], [9.742, 10.736, 23.356], [8.592, 1.986, 22.927], [7.336, 1.986, 21.342], [1.114, 8.97, 17.785], [6.772, 7.953, 17.413], [10.065, 1.989, 21.543], [4.81, 1.979, 21.542], [3.912, 9.869, 15.241], [6.117, 3.74, 19.748], [4.815, 5.482, 21.55], [3.345, 8.978, 22.939], [5.885, 5.41, 17.703], [4.783, 7.243, 17.704], [8.593, 5.486, 22.93], [10.426, 10.71, 17.708], [5.927, 10.732, 21.831], [0.942, 3.732, 19.692], [4.268, 4.057, 15.575], [9.97, 3.801, 16.154], [2.089, 1.991, 21.354], [4.813, 8.98, 21.548], [0.999, 7.219, 19.797], [7.303, 7.237, 23.309], [9.098, 1.637, 18.378], [0.684, 7.236, 21.838], [5.932, 7.232, 21.836], [3.348, 5.479, 22.944], [10.22, 3.443, 18.085], [3.69, 1.817, 17.49], [6.545, 10.726, 19.604], [4.256, 9.191, 17.815], [6.184, 2.281, 17.522], [10.517, 3.114, 13.702], [8.904, 3.468, 14.325], [5.748, 5.673, 13.125], [10.074, 5.782, 15.693], [0.484, 5.565, 17.814], [7.846, 8.522, 14.566], [6.674, 10.401, 12.697], [3.403, 5.556, 15.332], [10.48, 0.64, 12.711], [1.409, 6.662, 13.509], [8.979, 9.301, 18.31], [7.676, 6.492, 13.56], [7.997, 8.973, 16.299], [9.506, 10.22, 15.925], [5.874, 1.55, 13.347], [8.325, 5.154, 15.124], [4.33, 7.287, 15.442], [6.176, 3.187, 12.683], [6.819, 10.286, 16.542], [8.818, 10.481, 13.823], [10.088, 6.646, 14.008], [1.062, 6.388, 11.782]]}, "notes_on_the_results": {"known_limit": "Where our DFT code holds a lanthanide's 4f shell in the core, it uses pslibrary's PAW files with an added f projector. That projector was set by agreement with VASP, so a repeat in VASP isn't wholly independent. "}, "run_times": ["melt and quench of 2 cells with the learned potential PET-MAD, 64 runs (167 atoms): 2,048 to 5,146 s each on 4 vCPUs (AMD EPYC, Intel Xeon).", "r²SCAN relaxation in our DFT code, 127 runs (167 atoms): 100 to 1,174 s each on 16 vCPUs (AMD EPYC, Intel Xeon).", "HSE06 single point in our DFT code, 4 runs (167 atoms): 507 to 1,115 s each on 16 vCPUs (AMD EPYC, Intel Xeon)."]}